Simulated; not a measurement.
{"material": "amorphous In₀.₈Si₀.₂O₁.₆ on GaN", "family": "amorphous insulators on GaN and silicon carbide", "design": {"channel": "GaN", "host": "In", "guest": "Si", "share": 0.2, "nitrogen": 0}, "what": "one periodic stack of amorphous In₀.₈Si₀.₂O₁.₆ and GaN(0001), with two interfaces", "formula": "Ga120In36H18N120O81Si9", "method": "Quenched from the melt with the learned potential PET-MAD, and partly relaxed in r²SCAN with the channel's inner planes held. The barriers use this stack's line-up, HSE06 edges for the channel, and dielectric-dependent PBE0 edges for the vibrating glass. The channel is two mirrored halves, whose backs are capped with hydrogen and face each other across a gap.", "check_against_measurements": {"summary": "Barriers for holes were compared with 18 photoemission values from three groups, mostly of simple oxides on GaN. A change of insulator within one group's values was 0.63 eV off, against 1.03 eV for predicting no change, but among the metal oxides alone it was hardly better than predicting no change. Barriers for electrons failed the same check (1.6 eV off, no better than no change), and oxynitrides, the interface's own dipole and the other properties are unchecked.", "properties": {"barrier for holes": {"bar": "missed, with an error in a change of 0.63 eV, where 0.5 was allowed and predicting no change gives 1.03", "least_change_taken_as_resolved": "0.65 eV"}}, "failed": {"barrier for electrons": "an error in a change of 1.63 eV, against a bar of 0.50 and 1.60 for predicting no change"}}, "known_limit": "Against 12 measured cases on GaN and SiC, ten of this method's conduction edges were within about 0.8 eV, as often high as low. MgO's was about 3 eV too low, and that of an oxide of Al and Ti 1.5 eV too high. So a change in the barrier for electrons between insulators was no better than predicting none.", "caveats": ["By our own rule, a cell is partly crystallised if its cations' strongest Bragg peak is over half a perfect crystal's. Glassy ones have 0.15 to 0.4 of it, and some lie between.", "The hybrid's gaps of these glasses can miss those of real films by about 2 eV either way. Silica's is 9.9 eV against a measured 8.9 (Afanas'ev and Stesmans, 2000), and MgO's barriers on GaN are 2.3 eV for holes and 0.1 for electrons, against a measured 1.2 and 2.8 (Supardan and colleagues, 2019)."], "quench_ps": 13.8, "partly_crystallised": false, "strongest_bragg_peak_of_the_cations": 0.254, "barriers_ev": {"electrons": -0.687, "holes": 1.031}, "r2scan_gap_at_one_k_point_ev": 1.51, "largest_force_left_ev_angstrom": 0.026, "structure_from_learned_potential": {"lattice_angstrom": [[9.567, 5.524, 0.0], [-9.567, 5.524, 0.0], [0.0, 0.0, 46.743]], "sites_fractional": [["Ga", 0.0066, 0.5082, 0.6], ["Ga", 0.1718, 0.8383, 0.5999], ["Ga", 0.0038, 0.0054, 0.5979], ["Ga", 0.1724, 0.3397, 0.6015], ["Ga", 0.3379, 0.6704, 0.6012], ["Ga", 0.3397, 0.172, 0.6008], ["Ga", 0.5047, 0.5076, 0.5987], ["Ga", 0.6743, 0.8416, 0.6006], ["Ga", 0.5068, 0.0064, 0.6006], ["Ga", 0.675, 0.3357, 0.599], ["Ga", 0.8278, 0.664, 0.6], ["Ga", 0.8379, 0.1686, 0.598], ["N", 0.1723, 0.6729, 0.5863], ["N", 0.3374, 0.0046, 0.5867], ["N", 0.1734, 0.1728, 0.5867], ["N", 0.3374, 0.5054, 0.5861], ["N", 0.5047, 0.8376, 0.5874], ["N", 0.5064, 0.3385, 0.587], ["N", 0.6705, 0.6738, 0.5858], ["N", 0.8386, 0.0043, 0.5844], ["N", 0.6709, 0.1673, 0.5852], ["N", 0.839, 0.5052, 0.5859], ["N", 1.0, 0.8326, 0.5877], ["N", 0.0053, 0.3397, 0.587], ["Ga", 0.1677, 0.6674, 0.5448], ["Ga", 0.3341, 0.0007, 0.5449], ["Ga", 0.1681, 0.1683, 0.5449], ["Ga", 0.3335, 0.5009, 0.5448], ["Ga", 0.5006, 0.8337, 0.5454], ["Ga", 0.5006, 0.3337, 0.5449], ["Ga", 0.6674, 0.6681, 0.5444], ["Ga", 0.8334, 0.0001, 0.5438], ["Ga", 0.6668, 0.1661, 0.5442], ["Ga", 0.8343, 0.5007, 0.5445], ["Ga", 0.9998, 0.8326, 0.5451], ["Ga", 0.0012, 0.3344, 0.545], ["N", 0.0, 0.5, 0.531], ["N", 0.1667, 0.8333, 0.531], ["N", 0.0, 0.0, 0.531], ["N", 0.1667, 0.3333, 0.531], ["N", 0.3333, 0.6667, 0.531], ["N", 0.3333, 0.1667, 0.531], ["N", 0.5, 0.5, 0.531], ["N", 0.6667, 0.8333, 0.531], ["N", 0.5, 0.0, 0.531], ["N", 0.6667, 0.3333, 0.531], ["N", 0.8333, 0.6667, 0.531], ["N", 0.8333, 0.1667, 0.531], ["Ga", 0.0, 0.5, 0.4891], ["Ga", 0.1667, 0.8333, 0.4891], ["Ga", 0.0, 0.0, 0.4891], ["Ga", 0.1667, 0.3333, 0.4891], ["Ga", 0.3333, 0.6667, 0.4891], ["Ga", 0.3333, 0.1667, 0.4891], ["Ga", 0.5, 0.5, 0.4891], ["Ga", 0.6667, 0.8333, 0.4891], ["Ga", 0.5, 0.0, 0.4891], ["Ga", 0.6667, 0.3333, 0.4891], ["Ga", 0.8333, 0.6667, 0.4891], ["Ga", 0.8333, 0.1667, 0.4891], ["N", 0.1667, 0.6667, 0.4754], ["N", 0.3333, 1.0, 0.4754], ["N", 0.1667, 0.1667, 0.4754], ["N", 0.3333, 0.5, 0.4754], ["N", 0.5, 0.8333, 0.4754], ["N", 0.5, 0.3333, 0.4754], ["N", 0.6667, 0.6667, 0.4754], ["N", 0.8333, 1.0, 0.4754], ["N", 0.6667, 0.1667, 0.4754], ["N", 0.8333, 0.5, 0.4754], ["N", 0.0, 0.8333, 0.4754], ["N", 1.0, 0.3333, 0.4754], ["Ga", 0.1667, 0.6667, 0.4336], ["Ga", 0.3333, 1.0, 0.4336], ["Ga", 0.1667, 0.1667, 0.4336], ["Ga", 0.3333, 0.5, 0.4336], ["Ga", 0.5, 0.8333, 0.4336], ["Ga", 0.5, 0.3333, 0.4336], ["Ga", 0.6667, 0.6667, 0.4336], ["Ga", 0.8333, 1.0, 0.4336], ["Ga", 0.6667, 0.1667, 0.4336], ["Ga", 0.8333, 0.5, 0.4336], ["Ga", 0.0, 0.8333, 0.4336], ["Ga", 1.0, 0.3333, 0.4336], ["N", 0.0, 0.5, 0.4199], ["N", 0.1667, 0.8333, 0.4199], ["N", 0.0, 0.0, 0.4199], ["N", 0.1667, 0.3333, 0.4199], ["N", 0.3333, 0.6667, 0.4199], ["N", 0.3333, 0.1667, 0.4199], ["N", 0.5, 0.5, 0.4199], ["N", 0.6667, 0.8333, 0.4199], ["N", 0.5, 0.0, 0.4199], ["N", 0.6667, 0.3333, 0.4199], ["N", 0.8333, 0.6667, 0.4199], ["N", 0.8333, 0.1667, 0.4199], ["Ga", 0.0, 0.5, 0.378], ["Ga", 0.1667, 0.8333, 0.378], ["Ga", 0.0, 0.0, 0.378], ["Ga", 0.1667, 0.3333, 0.378], ["Ga", 0.3333, 0.6667, 0.378], ["Ga", 0.3333, 0.1667, 0.378], ["Ga", 0.5, 0.5, 0.378], ["Ga", 0.6667, 0.8333, 0.378], ["Ga", 0.5, 0.0, 0.378], ["Ga", 0.6667, 0.3333, 0.378], ["Ga", 0.8333, 0.6667, 0.378], ["Ga", 0.8333, 0.1667, 0.378], ["N", 0.1667, 0.6667, 0.3643], ["N", 0.3333, 1.0, 0.3643], ["N", 0.1667, 0.1667, 0.3643], ["N", 0.3333, 0.5, 0.3643], ["N", 0.5, 0.8333, 0.3643], ["N", 0.5, 0.3333, 0.3643], ["N", 0.6667, 0.6667, 0.3643], ["N", 0.8333, 1.0, 0.3643], ["N", 0.6667, 0.1667, 0.3643], ["N", 0.8333, 0.5, 0.3643], ["N", 0.0, 0.8333, 0.3643], ["N", 1.0, 0.3333, 0.3643], ["H", 0.3333, 1.0, 0.3425], ["H", 0.1667, 0.1667, 0.3425], ["H", 0.3333, 0.5, 0.3425], ["H", 0.5, 0.8333, 0.3425], ["H", 0.6667, 0.6667, 0.3425], ["H", 0.6667, 0.1667, 0.3425], ["H", 0.8333, 0.5, 0.3425], ["H", 0.0, 0.8333, 0.3425], ["H", 1.0, 0.3333, 0.3425], ["Ga", 0.0022, 0.4984, 0.999], ["Ga", 0.1682, 0.8354, 0.9996], ["Ga", 0.0002, 0.9963, 0.0018], ["Ga", 0.1671, 0.3297, 0.0008], ["Ga", 0.335, 0.6631, 0.0005], ["Ga", 0.3341, 0.1624, 0.9981], ["Ga", 0.498, 0.4989, 0.0011], ["Ga", 0.6671, 0.8308, 0.0007], ["Ga", 0.498, 0.9903, 0.9982], ["Ga", 0.6622, 0.3242, 0.9999], ["Ga", 0.8322, 0.6652, 0.9999], ["Ga", 0.8341, 0.1645, 0.9991], ["N", 0.1676, 0.6663, 0.0126], ["N", 0.3346, 0.0, 0.0133], ["N", 0.1708, 0.1641, 0.0135], ["N", 0.3326, 0.4969, 0.0153], ["N", 0.4995, 0.8275, 0.0146], ["N", 0.4985, 0.3297, 0.0124], ["N", 0.6658, 0.6625, 0.0141], ["N", 0.8342, 0.9999, 0.0141], ["N", 0.6654, 0.1609, 0.0131], ["N", 0.8306, 0.4937, 0.0125], ["N", 0.9985, 0.8288, 0.0146], ["N", 0.0003, 0.3319, 0.0133], ["Ga", 0.167, 0.6668, 0.0549], ["Ga", 0.3338, 0.0003, 0.0549], ["Ga", 0.1681, 0.1666, 0.0553], ["Ga", 0.3334, 0.5001, 0.056], ["Ga", 0.4999, 0.8329, 0.0555], ["Ga", 0.4995, 0.3324, 0.055], ["Ga", 0.6668, 0.6665, 0.0556], ["Ga", 0.8333, 0.0003, 0.0555], ["Ga", 0.6664, 0.1652, 0.0549], ["Ga", 0.833, 0.4991, 0.0548], ["Ga", 0.9999, 0.8325, 0.0557], ["Ga", 0.9998, 0.3331, 0.0551], ["N", 0.0, 0.5, 0.0693], ["N", 0.1667, 0.8333, 0.0693], ["N", 0.0, 0.0, 0.0693], ["N", 0.1667, 0.3333, 0.0693], ["N", 0.3333, 0.6667, 0.0693], ["N", 0.3333, 0.1667, 0.0693], ["N", 0.5, 0.5, 0.0693], ["N", 0.6667, 0.8333, 0.0693], ["N", 0.5, 0.0, 0.0693], ["N", 0.6667, 0.3333, 0.0693], ["N", 0.8333, 0.6667, 0.0693], ["N", 0.8333, 0.1667, 0.0693], ["Ga", 0.0, 0.5, 0.1111], ["Ga", 0.1667, 0.8333, 0.1111], ["Ga", 0.0, 0.0, 0.1111], ["Ga", 0.1667, 0.3333, 0.1111], ["Ga", 0.3333, 0.6667, 0.1111], ["Ga", 0.3333, 0.1667, 0.1111], ["Ga", 0.5, 0.5, 0.1111], ["Ga", 0.6667, 0.8333, 0.1111], ["Ga", 0.5, 0.0, 0.1111], ["Ga", 0.6667, 0.3333, 0.1111], ["Ga", 0.8333, 0.6667, 0.1111], ["Ga", 0.8333, 0.1667, 0.1111], ["N", 0.1667, 0.6667, 0.1248], ["N", 0.3333, 1.0, 0.1248], ["N", 0.1667, 0.1667, 0.1248], ["N", 0.3333, 0.5, 0.1248], ["N", 0.5, 0.8333, 0.1248], ["N", 0.5, 0.3333, 0.1248], ["N", 0.6667, 0.6667, 0.1248], ["N", 0.8333, 1.0, 0.1248], ["N", 0.6667, 0.1667, 0.1248], ["N", 0.8333, 0.5, 0.1248], ["N", 0.0, 0.8333, 0.1248], ["N", 1.0, 0.3333, 0.1248], ["Ga", 0.1667, 0.6667, 0.1667], ["Ga", 0.3333, 1.0, 0.1667], ["Ga", 0.1667, 0.1667, 0.1667], ["Ga", 0.3333, 0.5, 0.1667], ["Ga", 0.5, 0.8333, 0.1667], ["Ga", 0.5, 0.3333, 0.1667], ["Ga", 0.6667, 0.6667, 0.1667], ["Ga", 0.8333, 1.0, 0.1667], ["Ga", 0.6667, 0.1667, 0.1667], ["Ga", 0.8333, 0.5, 0.1667], ["Ga", 0.0, 0.8333, 0.1667], ["Ga", 1.0, 0.3333, 0.1667], ["N", 0.0, 0.5, 0.1804], ["N", 0.1667, 0.8333, 0.1804], ["N", 0.0, 0.0, 0.1804], ["N", 0.1667, 0.3333, 0.1804], ["N", 0.3333, 0.6667, 0.1804], ["N", 0.3333, 0.1667, 0.1804], ["N", 0.5, 0.5, 0.1804], ["N", 0.6667, 0.8333, 0.1804], ["N", 0.5, 0.0, 0.1804], ["N", 0.6667, 0.3333, 0.1804], ["N", 0.8333, 0.6667, 0.1804], ["N", 0.8333, 0.1667, 0.1804], ["Ga", 0.0, 0.5, 0.2223], ["Ga", 0.1667, 0.8333, 0.2223], ["Ga", 0.0, 0.0, 0.2223], ["Ga", 0.1667, 0.3333, 0.2223], ["Ga", 0.3333, 0.6667, 0.2223], ["Ga", 0.3333, 0.1667, 0.2223], ["Ga", 0.5, 0.5, 0.2223], ["Ga", 0.6667, 0.8333, 0.2223], ["Ga", 0.5, 0.0, 0.2223], ["Ga", 0.6667, 0.3333, 0.2223], ["Ga", 0.8333, 0.6667, 0.2223], ["Ga", 0.8333, 0.1667, 0.2223], ["N", 0.1667, 0.6667, 0.2359], ["N", 0.3333, 1.0, 0.2359], ["N", 0.1667, 0.1667, 0.2359], ["N", 0.3333, 0.5, 0.2359], ["N", 0.5, 0.8333, 0.2359], ["N", 0.5, 0.3333, 0.2359], ["N", 0.6667, 0.6667, 0.2359], ["N", 0.8333, 1.0, 0.2359], ["N", 0.6667, 0.1667, 0.2359], ["N", 0.8333, 0.5, 0.2359], ["N", 0.0, 0.8333, 0.2359], ["N", 1.0, 0.3333, 0.2359], ["H", 0.3333, 1.0, 0.2578], ["H", 0.1667, 0.1667, 0.2578], ["H", 0.3333, 0.5, 0.2578], ["H", 0.5, 0.8333, 0.2578], ["H", 0.6667, 0.6667, 0.2578], ["H", 0.6667, 0.1667, 0.2578], ["H", 0.8333, 0.5, 0.2578], ["H", 0.0, 0.8333, 0.2578], ["H", 1.0, 0.3333, 0.2578], ["O", 0.3603, 0.5058, 0.6922], ["O", 0.6232, 0.3183, 0.8559], ["O", 0.9032, 0.5457, 0.6954], ["O", 0.4709, 0.9565, 0.961], ["O", 0.6721, 0.6648, 0.6866], ["In", 0.3544, 0.8554, 0.6618], ["O", 0.9981, 0.0198, 0.6374], ["O", 0.5834, 0.5571, 0.7578], ["O", 0.5744, 0.7186, 0.8364], ["O", 0.8259, 0.6697, 0.8642], ["O", 0.4815, 0.144, 0.7435], ["In", 0.3418, 0.9271, 0.8871], ["O", 0.8573, 0.1561, 0.6375], ["O", 0.0489, 0.2779, 0.8038], ["In", 0.6606, 0.557, 0.9328], ["O", 0.6355, 0.15, 0.8107], ["In", 0.198, 0.5133, 0.6698], ["In", 0.863, 0.2824, 0.7248], ["In", 0.0298, 0.8148, 0.8643], ["O", 0.6186, 0.6821, 0.9089], ["In", 0.3549, 0.3548, 0.6647], ["O", 0.4633, 0.862, 0.7952], ["O", 0.678, 0.9515, 0.9115], ["O", 0.7507, 0.1293, 0.7549], ["O", 0.8989, 0.7243, 0.792], ["O", 0.0544, 0.5592, 0.8695], ["O", 0.8691, 0.023, 0.6852], ["O", 0.6356, 0.2891, 0.9585], ["In", 0.8371, 0.8478, 0.7081], ["Si", 0.3559, 0.0217, 0.7258], ["O", 0.514, 0.9764, 0.8586], ["O", 0.4792, 0.4926, 0.9608], ["Si", 0.9302, 0.6, 0.7278], ["In", 0.5017, 0.8176, 0.9369], ["O", 0.1049, 0.5621, 0.7971], ["O", 0.2998, 0.6126, 0.7435], ["In", 0.2638, 0.7567, 0.8123], ["O", 0.1192, 0.8414, 0.9054], ["O", 0.0175, 0.3698, 0.6906], ["In", 0.2284, 0.5525, 0.8873], ["O", 0.8432, 0.1745, 0.9593], ["O", 0.7025, 0.3213, 0.6365], ["O", 0.4396, 0.2254, 0.8151], ["In", 0.2614, 0.0442, 0.8283], ["Si", 0.6176, 0.2807, 0.8213], ["O", 0.0062, 0.0126, 0.9631], ["O", 0.8673, 0.4618, 0.7483], ["O", 0.3186, 0.477, 0.9148], ["O", 0.7635, 0.9281, 0.7967], ["Si", 0.2521, 0.7137, 0.7287], ["In", 0.5477, 0.2005, 0.6672], ["In", 0.0444, 0.4156, 0.8346], ["In", 0.445, 0.3098, 0.8749], ["In", 0.0055, 0.6764, 0.938], ["O", 0.304, 0.1019, 0.8733], ["In", 0.7336, 0.7522, 0.7739], ["O", 0.2265, 0.915, 0.792], ["O", 0.9932, 0.019, 0.9062], ["O", 0.3727, 0.0292, 0.69], ["In", 0.144, 0.0058, 0.9343], ["O", 0.3458, 0.6318, 0.9611], ["O", 0.8849, 0.7148, 0.7356], ["In", 0.9064, 0.1148, 0.7775], ["O", 0.2435, 0.704, 0.6934], ["O", 0.8277, 0.2881, 0.8946], ["O", 0.522, 0.5344, 0.6378], ["In", 0.6725, 0.0948, 0.8856], ["O", 0.8272, 0.5175, 0.916], ["O", 0.3488, 0.1517, 0.955], ["O", 0.1721, 0.8474, 0.6405], ["In", 0.9871, 0.6813, 0.662], ["In", 0.5072, 0.6139, 0.7226], ["In", 0.711, 0.7783, 0.8726], ["O", 0.5197, 0.3457, 0.9168], ["O", 0.8293, 0.6649, 0.9607], ["In", 0.0622, 0.8686, 0.7644], ["O", 0.22, 0.8465, 0.8478], ["Si", 0.8553, 0.0155, 0.6514], ["O", 0.3633, 0.8795, 0.7351], ["O", 0.1986, 0.3477, 0.9625], ["O", 0.2129, 0.1918, 0.6901], ["In", 0.8658, 0.3299, 0.661], ["O", 0.3294, 0.6802, 0.6402], ["O", 0.1994, 0.3658, 0.6399], ["O", 0.8482, 0.4045, 0.8287], ["O", 0.3436, 0.7561, 0.9051], ["O", 0.1494, 0.8467, 0.961], ["O", 0.2055, 0.0044, 0.7326], ["Si", 0.6467, 0.5592, 0.6607], ["O", 0.7195, 0.8784, 0.6384], ["In", 0.0114, 0.1174, 0.8667], ["O", 0.0353, 0.2776, 0.7451], ["In", 0.4676, 0.3818, 0.7827], ["O", 0.1061, 0.3291, 0.867], ["In", 0.6226, 0.9334, 0.8264], ["O", 0.2926, 0.3181, 0.7581], ["O", 0.5012, 0.1044, 0.913], ["In", 0.1451, 0.1726, 0.7309], ["Si", 0.4231, 0.5703, 0.8346], ["O", 0.9997, 0.503, 0.959], ["O", 0.6735, 0.8337, 0.962], ["O", 0.6707, 0.8097, 0.7351], ["O", 0.5077, 0.0202, 0.64], ["In", 0.8838, 0.528, 0.7922], ["In", 0.5525, 0.0449, 0.7707], ["O", 0.2997, 0.6081, 0.8426], ["In", 0.1946, 0.4332, 0.7737], ["O", 0.7145, 0.2222, 0.6919], ["In", 0.8413, 0.9983, 0.9391], ["O", 0.5673, 0.401, 0.6752], ["O", 0.3447, 0.1757, 0.6407], ["Si", 0.3301, 0.4828, 0.9488], ["O", 0.9726, 0.9937, 0.7511], ["O", 0.3833, 0.5034, 0.8026], ["O", 0.4331, 0.4672, 0.8571], ["O", 0.0152, 0.5242, 0.64], ["O", 0.0567, 0.991, 0.8404], ["O", 0.0989, 0.6895, 0.7384], ["In", 0.1608, 0.022, 0.665], ["O", 0.7922, 0.6215, 0.6404], ["In", 0.8356, 0.3361, 0.9375], ["In", 0.8329, 0.4694, 0.8722], ["Si", 0.4974, 0.2106, 0.9366], ["O", 0.7896, 0.9939, 0.8585], ["O", 0.6619, 0.4073, 0.7975], ["O", 0.0048, 0.8492, 0.6845]]}, "structure_after_r2scan": {"lattice_angstrom": [[9.567, 5.524, 0.0], [-9.567, 5.524, 0.0], [0.0, 0.0, 46.743]], "sites_fractional": [["Ga", 0.0047, 0.5078, 0.6003], ["Ga", 0.1691, 0.8378, 0.6001], ["Ga", 0.002, 0.005, 0.5982], ["Ga", 0.1703, 0.3394, 0.6016], ["Ga", 0.3361, 0.6702, 0.6015], ["Ga", 0.3373, 0.1715, 0.6011], ["Ga", 0.5023, 0.5067, 0.5987], ["Ga", 0.6725, 0.841, 0.6006], ["Ga", 0.5048, 0.006, 0.601], ["Ga", 0.6726, 0.3351, 0.5991], ["Ga", 0.8251, 0.663, 0.6002], ["Ga", 0.8362, 0.1683, 0.5979], ["N", 0.1704, 0.6726, 0.5866], ["N", 0.3355, 0.0043, 0.587], ["N", 0.1714, 0.1725, 0.5868], ["N", 0.3354, 0.5051, 0.5863], ["N", 0.5032, 0.8375, 0.5877], ["N", 0.5043, 0.3378, 0.5871], ["N", 0.6684, 0.6732, 0.586], ["N", 0.8371, 0.004, 0.5845], ["N", 0.6692, 0.1671, 0.5855], ["N", 0.837, 0.5047, 0.5861], ["N", 0.9974, 0.8321, 0.5879], ["N", 0.0035, 0.3396, 0.5871], ["Ga", 0.1675, 0.6674, 0.5449], ["Ga", 0.3339, 0.0008, 0.545], ["Ga", 0.168, 0.1683, 0.545], ["Ga", 0.3332, 0.5009, 0.5449], ["Ga", 0.5003, 0.8338, 0.5455], ["Ga", 0.5003, 0.3336, 0.545], ["Ga", 0.6672, 0.668, 0.5445], ["Ga", 0.8333, 0.0001, 0.5438], ["Ga", 0.6665, 0.166, 0.5442], ["Ga", 0.8342, 0.5007, 0.5446], ["Ga", 0.9994, 0.8325, 0.5451], ["Ga", 0.0011, 0.3346, 0.545], ["N", 0.0, 0.5, 0.531], ["N", 0.1667, 0.8333, 0.531], ["N", 0.0, 0.0, 0.531], ["N", 0.1667, 0.3333, 0.531], ["N", 0.3333, 0.6667, 0.531], ["N", 0.3333, 0.1667, 0.531], ["N", 0.5, 0.5, 0.531], ["N", 0.6667, 0.8333, 0.531], ["N", 0.5, 0.0, 0.531], ["N", 0.6667, 0.3333, 0.531], ["N", 0.8333, 0.6667, 0.531], ["N", 0.8333, 0.1667, 0.531], ["Ga", 0.0, 0.5, 0.4891], ["Ga", 0.1667, 0.8333, 0.4891], ["Ga", 0.0, 0.0, 0.4891], ["Ga", 0.1667, 0.3333, 0.4891], ["Ga", 0.3333, 0.6667, 0.4891], ["Ga", 0.3333, 0.1667, 0.4891], ["Ga", 0.5, 0.5, 0.4891], ["Ga", 0.6667, 0.8333, 0.4891], ["Ga", 0.5, 0.0, 0.4891], ["Ga", 0.6667, 0.3333, 0.4891], ["Ga", 0.8333, 0.6667, 0.4891], ["Ga", 0.8333, 0.1667, 0.4891], ["N", 0.1667, 0.6667, 0.4754], ["N", 0.3333, 1.0, 0.4754], ["N", 0.1667, 0.1667, 0.4754], ["N", 0.3333, 0.5, 0.4754], ["N", 0.5, 0.8333, 0.4754], ["N", 0.5, 0.3333, 0.4754], ["N", 0.6667, 0.6667, 0.4754], ["N", 0.8333, 1.0, 0.4754], ["N", 0.6667, 0.1667, 0.4754], ["N", 0.8333, 0.5, 0.4754], ["N", 0.0, 0.8333, 0.4754], ["N", 1.0, 0.3333, 0.4754], ["Ga", 0.1667, 0.6667, 0.4336], ["Ga", 0.3333, 1.0, 0.4336], ["Ga", 0.1667, 0.1667, 0.4336], ["Ga", 0.3333, 0.5, 0.4336], ["Ga", 0.5, 0.8333, 0.4336], ["Ga", 0.5, 0.3333, 0.4336], ["Ga", 0.6667, 0.6667, 0.4336], ["Ga", 0.8333, 1.0, 0.4336], ["Ga", 0.6667, 0.1667, 0.4336], ["Ga", 0.8333, 0.5, 0.4336], ["Ga", 0.0, 0.8333, 0.4336], ["Ga", 1.0, 0.3333, 0.4336], ["N", 0.0, 0.5, 0.4199], ["N", 0.1667, 0.8333, 0.4199], ["N", 0.0, 0.0, 0.4199], ["N", 0.1667, 0.3333, 0.4199], ["N", 0.3333, 0.6667, 0.4199], ["N", 0.3333, 0.1667, 0.4199], ["N", 0.5, 0.5, 0.4199], ["N", 0.6667, 0.8333, 0.4199], ["N", 0.5, 0.0, 0.4199], ["N", 0.6667, 0.3333, 0.4199], ["N", 0.8333, 0.6667, 0.4199], ["N", 0.8333, 0.1667, 0.4199], ["Ga", 0.0, 0.5, 0.378], ["Ga", 0.1667, 0.8333, 0.378], ["Ga", 0.0, 0.0, 0.378], ["Ga", 0.1667, 0.3333, 0.378], ["Ga", 0.3333, 0.6667, 0.378], ["Ga", 0.3333, 0.1667, 0.378], ["Ga", 0.5, 0.5, 0.378], ["Ga", 0.6667, 0.8333, 0.378], ["Ga", 0.5, 0.0, 0.378], ["Ga", 0.6667, 0.3333, 0.378], ["Ga", 0.8333, 0.6667, 0.378], ["Ga", 0.8333, 0.1667, 0.378], ["N", 0.1667, 0.6667, 0.3643], ["N", 0.3333, 1.0, 0.3643], ["N", 0.1667, 0.1667, 0.3643], ["N", 0.3333, 0.5, 0.3643], ["N", 0.5, 0.8333, 0.3643], ["N", 0.5, 0.3333, 0.3643], ["N", 0.6667, 0.6667, 0.3643], ["N", 0.8333, 1.0, 0.3643], ["N", 0.6667, 0.1667, 0.3643], ["N", 0.8333, 0.5, 0.3643], ["N", 0.0, 0.8333, 0.3643], ["N", 1.0, 0.3333, 0.3643], ["H", 0.3333, 1.0, 0.3425], ["H", 0.1667, 0.1667, 0.3425], ["H", 0.3333, 0.5, 0.3425], ["H", 0.5, 0.8333, 0.3425], ["H", 0.6667, 0.6667, 0.3425], ["H", 0.6667, 0.1667, 0.3425], ["H", 0.8333, 0.5, 0.3425], ["H", 0.0, 0.8333, 0.3425], ["H", 1.0, 0.3333, 0.3425], ["Ga", 0.9992, 0.4977, 0.999], ["Ga", 0.165, 0.8343, 0.9995], ["Ga", 0.9972, 0.996, 0.0019], ["Ga", 0.1641, 0.3282, 0.0016], ["Ga", 0.3322, 0.6617, 0.0006], ["Ga", 0.3311, 0.1613, 0.9986], ["Ga", 0.4949, 0.4977, 0.0016], ["Ga", 0.6648, 0.8307, 0.0008], ["Ga", 0.4952, 0.9883, 0.998], ["Ga", 0.6586, 0.323, 0.0002], ["Ga", 0.8292, 0.6647, 0.0001], ["Ga", 0.8311, 0.1645, 0.9993], ["N", 0.1652, 0.6654, 0.0125], ["N", 0.3326, 0.9987, 0.0132], ["N", 0.1681, 0.1626, 0.0139], ["N", 0.3299, 0.4959, 0.0155], ["N", 0.4969, 0.8259, 0.0146], ["N", 0.4958, 0.3289, 0.0127], ["N", 0.663, 0.6621, 0.0142], ["N", 0.8318, 1.0, 0.0142], ["N", 0.6622, 0.1599, 0.0131], ["N", 0.8278, 0.4931, 0.0124], ["N", 0.9959, 0.8286, 0.0146], ["N", 0.9976, 0.3315, 0.0134], ["Ga", 0.1667, 0.6668, 0.0549], ["Ga", 0.3336, 0.0, 0.0549], ["Ga", 0.1677, 0.1663, 0.0556], ["Ga", 0.3331, 0.5001, 0.0563], ["Ga", 0.4996, 0.8327, 0.0556], ["Ga", 0.4991, 0.3323, 0.0553], ["Ga", 0.6665, 0.6666, 0.0556], ["Ga", 0.833, 0.0004, 0.0556], ["Ga", 0.6659, 0.165, 0.0549], ["Ga", 0.8326, 0.4991, 0.0549], ["Ga", 0.9996, 0.8326, 0.0557], ["Ga", 0.9994, 0.3332, 0.0552], ["N", 0.0, 0.5, 0.0693], ["N", 0.1667, 0.8333, 0.0693], ["N", 0.0, 0.0, 0.0693], ["N", 0.1667, 0.3333, 0.0693], ["N", 0.3333, 0.6667, 0.0693], ["N", 0.3333, 0.1667, 0.0693], ["N", 0.5, 0.5, 0.0693], ["N", 0.6667, 0.8333, 0.0693], ["N", 0.5, 0.0, 0.0693], ["N", 0.6667, 0.3333, 0.0693], ["N", 0.8333, 0.6667, 0.0693], ["N", 0.8333, 0.1667, 0.0693], ["Ga", 0.0, 0.5, 0.1111], ["Ga", 0.1667, 0.8333, 0.1111], ["Ga", 0.0, 0.0, 0.1111], ["Ga", 0.1667, 0.3333, 0.1111], ["Ga", 0.3333, 0.6667, 0.1111], ["Ga", 0.3333, 0.1667, 0.1111], ["Ga", 0.5, 0.5, 0.1111], ["Ga", 0.6667, 0.8333, 0.1111], ["Ga", 0.5, 0.0, 0.1111], ["Ga", 0.6667, 0.3333, 0.1111], ["Ga", 0.8333, 0.6667, 0.1111], ["Ga", 0.8333, 0.1667, 0.1111], ["N", 0.1667, 0.6667, 0.1248], ["N", 0.3333, 1.0, 0.1248], ["N", 0.1667, 0.1667, 0.1248], ["N", 0.3333, 0.5, 0.1248], ["N", 0.5, 0.8333, 0.1248], ["N", 0.5, 0.3333, 0.1248], ["N", 0.6667, 0.6667, 0.1248], ["N", 0.8333, 1.0, 0.1248], ["N", 0.6667, 0.1667, 0.1248], ["N", 0.8333, 0.5, 0.1248], ["N", 0.0, 0.8333, 0.1248], ["N", 1.0, 0.3333, 0.1248], ["Ga", 0.1667, 0.6667, 0.1667], ["Ga", 0.3333, 1.0, 0.1667], ["Ga", 0.1667, 0.1667, 0.1667], ["Ga", 0.3333, 0.5, 0.1667], ["Ga", 0.5, 0.8333, 0.1667], ["Ga", 0.5, 0.3333, 0.1667], ["Ga", 0.6667, 0.6667, 0.1667], ["Ga", 0.8333, 1.0, 0.1667], ["Ga", 0.6667, 0.1667, 0.1667], ["Ga", 0.8333, 0.5, 0.1667], ["Ga", 0.0, 0.8333, 0.1667], ["Ga", 1.0, 0.3333, 0.1667], ["N", 0.0, 0.5, 0.1804], ["N", 0.1667, 0.8333, 0.1804], ["N", 0.0, 0.0, 0.1804], ["N", 0.1667, 0.3333, 0.1804], ["N", 0.3333, 0.6667, 0.1804], ["N", 0.3333, 0.1667, 0.1804], ["N", 0.5, 0.5, 0.1804], ["N", 0.6667, 0.8333, 0.1804], ["N", 0.5, 0.0, 0.1804], ["N", 0.6667, 0.3333, 0.1804], ["N", 0.8333, 0.6667, 0.1804], ["N", 0.8333, 0.1667, 0.1804], ["Ga", 0.0, 0.5, 0.2223], ["Ga", 0.1667, 0.8333, 0.2223], ["Ga", 0.0, 0.0, 0.2223], ["Ga", 0.1667, 0.3333, 0.2223], ["Ga", 0.3333, 0.6667, 0.2223], ["Ga", 0.3333, 0.1667, 0.2223], ["Ga", 0.5, 0.5, 0.2223], ["Ga", 0.6667, 0.8333, 0.2223], ["Ga", 0.5, 0.0, 0.2223], ["Ga", 0.6667, 0.3333, 0.2223], ["Ga", 0.8333, 0.6667, 0.2223], ["Ga", 0.8333, 0.1667, 0.2223], ["N", 0.1667, 0.6667, 0.2359], ["N", 0.3333, 1.0, 0.2359], ["N", 0.1667, 0.1667, 0.2359], ["N", 0.3333, 0.5, 0.2359], ["N", 0.5, 0.8333, 0.2359], ["N", 0.5, 0.3333, 0.2359], ["N", 0.6667, 0.6667, 0.2359], ["N", 0.8333, 1.0, 0.2359], ["N", 0.6667, 0.1667, 0.2359], ["N", 0.8333, 0.5, 0.2359], ["N", 0.0, 0.8333, 0.2359], ["N", 1.0, 0.3333, 0.2359], ["H", 0.3333, 1.0, 0.2578], ["H", 0.1667, 0.1667, 0.2578], ["H", 0.3333, 0.5, 0.2578], ["H", 0.5, 0.8333, 0.2578], ["H", 0.6667, 0.6667, 0.2578], ["H", 0.6667, 0.1667, 0.2578], ["H", 0.8333, 0.5, 0.2578], ["H", 0.0, 0.8333, 0.2578], ["H", 1.0, 0.3333, 0.2578], ["O", 0.3492, 0.506, 0.6925], ["O", 0.6042, 0.3219, 0.8563], ["O", 0.8914, 0.5471, 0.6962], ["O", 0.4697, 0.9503, 0.961], ["O", 0.662, 0.6623, 0.6866], ["In", 0.3471, 0.855, 0.6617], ["O", 0.9953, 0.0208, 0.6377], ["O", 0.572, 0.5636, 0.758], ["O", 0.5552, 0.7238, 0.8396], ["O", 0.8043, 0.678, 0.8689], ["O", 0.4668, 0.1456, 0.7435], ["In", 0.3228, 0.9193, 0.8875], ["O", 0.8515, 0.1548, 0.6376], ["O", 0.0354, 0.2849, 0.805], ["In", 0.6518, 0.5592, 0.9331], ["O", 0.6107, 0.1544, 0.8119], ["In", 0.187, 0.5125, 0.6695], ["In", 0.8503, 0.2868, 0.7256], ["In", 0.0082, 0.8221, 0.8663], ["O", 0.5893, 0.6756, 0.9111], ["In", 0.3474, 0.3553, 0.6652], ["O", 0.4476, 0.8662, 0.7955], ["O", 0.6709, 0.9478, 0.9104], ["O", 0.7386, 0.1396, 0.7569], ["O", 0.8859, 0.728, 0.7925], ["O", 0.0408, 0.5598, 0.8743], ["O", 0.8641, 0.0241, 0.6853], ["O", 0.6262, 0.2853, 0.9587], ["In", 0.8262, 0.8444, 0.7069], ["Si", 0.3422, 0.0225, 0.7257], ["O", 0.4935, 0.9723, 0.859], ["O", 0.4718, 0.488, 0.9615], ["Si", 0.919, 0.6027, 0.7284], ["In", 0.4958, 0.8083, 0.9365], ["O", 0.0955, 0.5682, 0.7969], ["O", 0.2894, 0.6156, 0.7432], ["In", 0.2483, 0.7632, 0.8127], ["O", 0.1078, 0.8425, 0.906], ["O", 0.0077, 0.3714, 0.6914], ["In", 0.2147, 0.5477, 0.8894], ["O", 0.8357, 0.1754, 0.9594], ["O", 0.6956, 0.3211, 0.637], ["O", 0.413, 0.2302, 0.816], ["In", 0.2403, 0.0452, 0.8297], ["Si", 0.5833, 0.2787, 0.8221], ["O", 0.0008, 0.0153, 0.9632], ["O", 0.8535, 0.4657, 0.7493], ["O", 0.3048, 0.4646, 0.9152], ["O", 0.7459, 0.9309, 0.7966], ["Si", 0.2401, 0.7152, 0.7285], ["In", 0.5385, 0.1998, 0.6672], ["In", 0.0405, 0.4294, 0.836], ["In", 0.4253, 0.3127, 0.8766], ["In", 0.9965, 0.6745, 0.9378], ["O", 0.2884, 0.1028, 0.8746], ["In", 0.7252, 0.7604, 0.7732], ["O", 0.2144, 0.923, 0.7928], ["O", 0.9789, 0.0154, 0.9056], ["O", 0.3602, 0.0286, 0.69], ["In", 0.1362, 0.0061, 0.9346], ["O", 0.3387, 0.626, 0.9612], ["O", 0.8753, 0.7194, 0.7361], ["In", 0.8942, 0.1206, 0.7787], ["O", 0.2311, 0.7047, 0.6932], ["O", 0.8093, 0.2855, 0.8946], ["O", 0.5154, 0.5311, 0.6379], ["In", 0.6533, 0.0926, 0.8858], ["O", 0.813, 0.5155, 0.9168], ["O", 0.3412, 0.1502, 0.9557], ["O", 0.1658, 0.8469, 0.6408], ["In", 0.9814, 0.6799, 0.6624], ["In", 0.4956, 0.6185, 0.7225], ["In", 0.691, 0.7907, 0.8766], ["O", 0.5106, 0.3449, 0.9174], ["O", 0.8222, 0.6651, 0.9609], ["In", 0.051, 0.8729, 0.765], ["O", 0.1955, 0.8449, 0.8485], ["Si", 0.8518, 0.0154, 0.6513], ["O", 0.3495, 0.8807, 0.7352], ["O", 0.1915, 0.3422, 0.9633], ["O", 0.2055, 0.1931, 0.6909], ["In", 0.857, 0.3251, 0.6612], ["O", 0.3242, 0.6799, 0.6405], ["O", 0.1918, 0.3645, 0.6402], ["O", 0.8497, 0.4239, 0.8305], ["O", 0.3346, 0.7531, 0.9055], ["O", 0.1404, 0.8448, 0.9611], ["O", 0.1917, 0.0052, 0.7327], ["Si", 0.6398, 0.557, 0.6609], ["O", 0.717, 0.8769, 0.6386], ["In", 0.9924, 0.1219, 0.867], ["O", 0.0211, 0.2815, 0.746], ["In", 0.4526, 0.3921, 0.7832], ["O", 0.0925, 0.3323, 0.8682], ["In", 0.6054, 0.9328, 0.8267], ["O", 0.276, 0.3223, 0.7593], ["O", 0.4861, 0.0995, 0.9134], ["In", 0.1316, 0.177, 0.7313], ["Si", 0.4065, 0.5751, 0.8358], ["O", 0.9916, 0.5019, 0.9589], ["O", 0.6718, 0.8355, 0.9622], ["O", 0.6624, 0.8144, 0.734], ["O", 0.5024, 0.02, 0.6405], ["In", 0.8655, 0.5294, 0.7931], ["In", 0.5381, 0.0506, 0.7715], ["O", 0.2792, 0.6081, 0.8436], ["In", 0.1794, 0.4396, 0.7744], ["O", 0.7043, 0.2208, 0.6923], ["In", 0.8352, 0.002, 0.9393], ["O", 0.5597, 0.4, 0.676], ["O", 0.3391, 0.1761, 0.6412], ["Si", 0.3222, 0.4762, 0.9492], ["O", 0.9639, 0.0008, 0.7534], ["O", 0.3722, 0.515, 0.8031], ["O", 0.4116, 0.4665, 0.8575], ["O", 0.0093, 0.5224, 0.6405], ["O", 0.0378, 0.995, 0.8413], ["O", 0.0873, 0.69, 0.7387], ["In", 0.1557, 0.0225, 0.6659], ["O", 0.7863, 0.6204, 0.6409], ["In", 0.8259, 0.3357, 0.9374], ["In", 0.8183, 0.4706, 0.8731], ["Si", 0.4882, 0.2093, 0.9368], ["O", 0.7726, 0.0029, 0.8582], ["O", 0.6427, 0.4103, 0.7993], ["O", 0.997, 0.848, 0.6845]]}, "definitions": "The barrier for holes is the channel's valence edge less the insulator's, and that for electrons is the insulator's conduction edge less the channel's. By our own rule, the glass's valence edge passes over one filled level for every 20 anions, which in oxides usually puts it 0.2 to 0.7 eV under the highest, and with nitrogen can put it further. Its conduction edge passes over up to as many empty levels that are spread over fewer than ten atoms.", "run_times": ["r²SCAN and HSE06 on the channel's crystal (4 atoms): 11 s on 16 vCPUs (Intel Xeon).", "melt, quench and vibrations of the glass with PET-MAD, 6 runs (117 atoms): 1,659 to 2,165 s each on 4 vCPUs (AMD EPYC).", "r²SCAN relaxation of the glass in the DFT code, 6 runs (117 atoms): 215 to 881 s each on 16 vCPUs (AMD EPYC, Intel Xeon).", "levels of the glass in the DFT code, once with HSE06 and twice with dielectric-dependent PBE0, 6 runs (117 atoms): 331 to 595 s each on 16 vCPUs (AMD EPYC, Intel Xeon).", "melt and quench of the insulator on the channel with PET-MAD, 10 runs (294 atoms): 687 to 1,777 s each on 16 vCPUs (AMD EPYC, Intel Xeon).", "r²SCAN relaxation of the stack in the DFT code, 10 runs (384 atoms): 381 to 871 s each on 16 vCPUs (AMD EPYC, Intel Xeon)."]}